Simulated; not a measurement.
{"formula": "BaB2S4", "space_group": "R-3c", "property": "band gap under pressure", "method": {"name": "r²SCAN+rVV10, from cells of slightly less and more volume with the shape and atoms relaxed, at 0 K", "program": "dft", "known_error": "In our tests of r²SCAN on nine mostly stiff crystals without moments, the gap's dE/d ln V was on average 1.0 eV from the measured one and its dE/dP 7 meV per GPa, though a soft crystal's error per GPa can be many times that."}, "notes": ["The remaining notes are on the crystal's structure and ground state.", "The gap in r²SCAN+rVV10 is typically 20 to 30% too narrow, by our tests."], "caution": "Some of these results are doubtful; see the notes after them.", "structure": {"cell": {"a": 8.822, "c": 44.863}, "sites": [["Ba", "6a", 0, 0, 0.25], ["Ba", "12c", 0, 0, 0.1506], ["B", "36f", 0.0314, 0.2129, 0.4597], ["S", "36f", 0.0332, 0.2269, 0.5422], ["S", "36f", 0.0374, 0.2796, 0.7971]], "relaxed_in": "r²SCAN+rVV10", "starting_structure": "a calculated one from the Open Quantum Materials Database"}, "values": {"gap_slope_with_pressure_meV_per_GPa": -26.9, "gap_slope_with_log_volume_eV": 0.54, "least_direct_gap_slope_with_log_volume_eV": null, "hydrostatic_bulk_modulus_GPa": 19.9}, "ground_state": {"method": "r²SCAN+rVV10", "program": "dft", "energy_above_hull_meV_per_atom": 32, "band_gap_eV": 3.2, "magnetic_order": "none"}, "notes_on_the_results": {"notes": ["With 2% less and more volume (steps of 0.02 in ln V), and the shape and atoms relaxed, the pressure changes by +0.41 and −0.39 GPa, which is a bulk modulus of 19.9 GPa. Each 1% of volume changes a by 0.07% and c by 0.85%.", "The r²SCAN+rVV10 gap changes by −12 meV when squeezed and by +9 meV when stretched, so dE/d ln V is 0.54 eV and dE/dP is −26.9 meV per GPa.", "The least direct gap changes by −32 meV when squeezed and by −4 meV when stretched. Those make no single slope. The squeezed side alone gives a dE/d ln V of 1.62 eV and the stretched side −0.19, and neither counts as a result.", "In this method a strain lowers the structure's energy, so it is mechanically unstable, and these results are for it with its symmetry kept.", "A slope of under 1 eV in the volume is within the method's error, so even its sign is unsure.", "The remaining notes are on the crystal's structure and ground state.", "The crystal lies 32 meV per atom above another structure of this formula, a measured one (COD 1510637) in space group Cc."]}, "run_times": {"this_property": ["r²SCAN+rVV10 relaxation in a fixed cell, 5 runs (42 atoms, 49 k-points): from 26 s (4 steps) to 37 s (6 steps) on 16 vCPUs (AMD EPYC), summing to 2.5 min.", "r²SCAN+rVV10 single point with band energies, 3 runs (42 atoms, 16 k-points, bands at 26 k-points): 21 to 25 s each on 16 vCPUs (AMD EPYC), summing to 67 s.", "Together these used 58 vCPU-minutes."]}}